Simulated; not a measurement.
{"formula": "SnTe2", "space_group": "P2_1/m", "property": "Seebeck coefficient against doping and temperature", "of": {"carriers": "electrons"}, "method": {"name": "Boltzmann equation at a constant relaxation time, on r²SCAN's bands with spin–orbit coupling and without rVV10", "program": "The DFT code and BoltzTraP2 26.3.1", "known_error": "In our tests on six undoped semimetals at 300 K, it had the wrong sign in four, and missed the measured coefficients by 9 to 177 μV/K. In later tests with the DFT code on ScAs and WSi₂, whose bands overlap by over 1 eV, it had the right signs, and missed their small coefficients by up to 7 μV/K. Our only test on a doped crystal whose bands overlap by over 0.1 eV in r²SCAN was Cu₃SbSe₄, which is really a semiconductor, and there it missed measured coefficients by up to 340 μV/K."}, "notes": ["BoltzTraP2 interpolated the bands from 821 k-points that symmetry leaves distinct, and misses further points near the edges by about 15 meV.", "Each mass is that of one parabolic band with as many electrons and the same conductivity or Seebeck coefficient. Those are of the electrons alone, and count the undoped crystal's own among them.", "The values without an axis are for grains of all orientations side by side. In so low a symmetry the axes are the conductivity's principal ones, which are found anew at each doping and temperature.", "While one sign of carrier conducts, the coefficient depends on how the relaxation time changes with energy, and not on its length. The second set of values has scattering in proportion to the density of states, which in doped crystals missed measurements by more, nearly always falling short, and sometimes had the wrong sign. Among undoped semimetals it had the measured sign in CoSi, NbP, NbAs, TaAs and ScAs, but on r²SCAN's bands not in Fe₂VAl.", "Doping only moves the Fermi level in the static crystal's bands, which is crude at 10²¹ per cm³. Phonon drag and polarons are left out, and whether the crystal can be so doped or so heated isn't calculated."], "caution": "Some of these results are doubtful; see the notes after them.", "values": {"seebeck_coefficient_microvolt_per_K": null}, "structure": {"cell": {"a": 6.234, "b": 4.261, "c": 7.416, "beta": 100.94}, "sites": [["Sn", "2e", 0.0328, 0.25, 0.237], ["Te", "2e", 0.2659, 0.25, 0.9255], ["Te", "2e", 0.6748, 0.25, 0.5383]], "relaxed_in": "r²SCAN+rVV10", "starting_structure": "a calculated one from the Open Quantum Materials Database"}, "ground_state": {"method": "r²SCAN+rVV10", "program": "dft", "energy_above_hull_meV_per_atom": 48, "magnetic_order": "none"}, "notes_on_the_results": {"notes": ["The interpolation misses further points near the edges by about 15 meV, which is more than our check allows. So the figures are only a guide, and aren't counted as this crystal's values.", "The undoped crystal's own electrons and holes change the coefficient by 10 μV/K or more up to 10²⁰ per cm³ at 300 K, up to 10²¹ at 600 K and up to 10²¹ at 900 K, and the second set's often at heavier doping and lower temperature too. Those values, of which some even have their sign reversed, hang on the overlap, and on giving electrons and holes the same relaxation time. r²SCAN can close a real gap.", "The bands have an overlap of 0.36 eV, against an overlap of 0.44 eV without spin–orbit coupling. A narrow gap or an overlap can change much with the method, and these results with it.", "Within 0.3 eV of their bottom, the conduction bands have minima at a point near k = (0.37, 0, −0.13) (2 valleys), at Γ (one valley, 0.02 eV higher), at a point near k = (0.27, 0, −0.5) (2 valleys, 0.02 eV higher), at a point near k = (0.12, 0.2, 0.29) (4 valleys, 0.24 eV higher) and further off at other points. Here k is in the reciprocal axes of the conventional cell. Valleys with a barrier of under 15 meV between them count as one.", "If the real crystal has a gap, even HSE06 may leave it too narrow or closed, since the structure was relaxed without one, which can move the bonds that set it.", "The undoped values hang on the overlap, and the coefficient above all on the assumption that electrons and holes have the same relaxation time. At 600 and 900 K the two sets disagree even in its sign, so the bands alone don't settle it.", "The highest power factor is sought among the dopings of 10¹⁷ to 10²¹ per cm³ that give the coefficient the carriers' own sign, and leave the Fermi level within 0.5 eV of the overlap. At 300, 600 and 900 K it is still rising at one of those limits. At 300, 600 and 900 K its coefficient is under 100 μV/K in size, so the carriers' own conduction of heat would leave a poor thermoelectric.", "The remaining notes are on the crystal's structure and ground state.", "Another structure of this formula, one built by analogy with a form of SnS₂, in space group P6_3mc, lies 5 meV per atom below the crystal."]}, "run_times": {"this_property": ["r²SCAN single point, 2 runs (6 atoms): 8 s (48 k-points) and 37 s (448 k-points) on 4 vCPUs (Intel Xeon).", "r²SCAN single point with band energies, 2 runs (6 atoms, 240 k-points): 18 s (bands at 335 k-points) and 23 s (bands at 1,058 k-points) on 16 vCPUs (Intel Xeon).", "r²SCAN single point with band energies, 2 runs (6 atoms, 240 k-points, bands at 40 k-points): 16 to 19 s each on 4 vCPUs (Intel Xeon).", "r²SCAN+SOC single point with band energies, 4 runs (6 atoms, 280 k-points): from 25 s (bands at 56 k-points) to 47 s (bands at 264 k-points) on 16 vCPUs, summing to 2.4 min.", "BoltzTraP2, band interpolation and Boltzmann transport (6 atoms, 6 bands, 821 irreducible k-points): 26 s on 4 vCPUs (Intel Xeon).", "BoltzTraP2, band interpolation and search for valleys (6 atoms, 6 bands, 821 irreducible k-points): 31 s on 4 vCPUs (Intel Xeon).", "Together these used 59 vCPU-minutes."]}}